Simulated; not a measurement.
{"formula": "Ga2AsP", "space_group": "P-4m2", "property": "Raman spectrum", "method": {"name": "harmonic modes at Γ, from force constants, Born charges and Raman tensors by perturbation theory in r²SCAN, with Placzek's formula for a powder's areas at 532 nm and 300 K, off resonance", "program": "The DFT code, with our own scripts for the modes, their symmetries and their areas", "known_error": "In our tests on 40 insulators, half of 110 measured Raman lines were met within 1.4%, and nine in ten within 7%; the line of largest area was the one that is measured strongest in 8 of 10 crystals (whose spectra we took from memory), and no efficiency was set against a measured one."}, "notes": ["Strongest means of largest area. Widths aren't calculated, and a narrow line may stand taller.", "The remaining notes are on the crystal's structure and ground state.", "The gap in r²SCAN is typically 20 to 30% too narrow, by our tests."], "caution": "Some of these results are doubtful; see the notes after them.", "values": {"lines_allowed_by_symmetry": 6, "strongest_line_cm-1": 347, "strongest_line_percent_of_area": 26, "strongest_line_efficiency_1e-9_per_cm_per_sr": 520, "total_efficiency_1e-9_per_cm_per_sr": 2000, "lines": [{"frequency_cm-1": 95, "symmetry": "E", "area_percent_of_strongest": 3, "kinetic_energy_and_motion": "Ga 71%, As 17%"}, {"frequency_cm-1": 244, "symmetry": "A1", "area_percent_of_strongest": 65, "kinetic_energy_and_motion": "Ga 100%"}, {"frequency_cm-1": 255, "symmetry": "B2", "area_percent_of_strongest": 72, "kinetic_energy_and_motion": "As 69%, Ga 26%; stretches Ga–As"}, {"frequency_cm-1": 265, "symmetry": "E", "area_percent_of_strongest": 93, "kinetic_energy_and_motion": "As 52%, Ga 47%; stretches Ga–As"}, {"frequency_cm-1": 347, "symmetry": "E", "area_percent_of_strongest": 100, "kinetic_energy_and_motion": "P 75%, Ga 25%; stretches Ga–P"}, {"frequency_cm-1": 350, "symmetry": "B2", "area_percent_of_strongest": 46, "kinetic_energy_and_motion": "P 82%, Ga 18%; stretches Ga–P"}], "optical_modes_by_where_symmetry_allows_them": {"Raman": "A1", "Raman and infrared": "2B2 + 3E"}, "mean_electronic_permittivity": 10.33}, "structure": {"cell": {"a": 3.929, "c": 5.559}, "sites": [["Ga", "2g", 0, 0.5, 0.2585], ["As", "1a", 0, 0, 0], ["P", "1c", 0.5, 0.5, 0.5]], "relaxed_in": "r²SCAN", "starting_structure": "an ordered model of a disordered alloy, made by putting other elements into a structure from the Materials Project or the Crystallography Open Database and relaxing it with the learned potential PET-OMat"}, "ground_state": {"method": "r²SCAN", "program": "dft", "energy_above_hull_meV_per_atom": 8, "magnetic_order": "none"}, "notes_on_the_results": {"notes": ["The line at 265 cm⁻¹ is 93% as strong as the strongest, so a small error could make them change places.", "With a least direct gap of only 1.57 eV in r²SCAN, the Raman strengths are rough, and in our test a gap of 1.2 eV gave ZnO the wrong strongest line. They grow fast as a gap narrows, so any error in the gap shows in them, and a laser of 2.33 eV that is near the real gap, or above it, gives other strengths, by resonance.", "Polar modes are given at their transverse frequencies, with only the Raman area that is scattered within about 15 cm⁻¹ of those. Their longitudinal and oblique waves scatter at other frequencies, up to 371 cm⁻¹, and are left out of the lines, the total and the shares.", "A separate calculation of its harmonic spectrum, by frozen waves, found no imaginary mode at its own wavevectors."]}, "run_times": {"this_property": ["r²SCAN DFPT Γ-point phonons, permittivity and Born charges with their ground state (4 atoms, 245 k-points, 1,183-point k-mesh for the density and further k-points of its own for the field's response): 41 s on 4 vCPUs (AMD EPYC).", "r²SCAN DFPT Raman tensors and χ⁽²⁾ with their ground state (4 atoms, 144 k-points, 1,960-point k-mesh for the density and further k-points of its own for the field's response): 2.4 min on 16 vCPUs (AMD EPYC).", "Together these used 41 vCPU-minutes."]}}